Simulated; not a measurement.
{"formula": "Ni3Pt", "space_group": "Pm-3m", "property": "Bader charges", "method": {"name": "r²SCAN, with Bader's analysis of the density", "program": "our DFT code", "known_error": "In our tests on over 100 crystals, our DFT code's and VASP's mean charges of an element differed by 0.01 e in the median, and by about 0.3 e at most, in perchlorates, where our DFT code's match a calculation with all the electrons."}, "notes": ["A Bader charge is not an oxidation state: in a salt it's usually smaller, and in an alloy it also counts how the atoms share the space.", "Our own script averages the atoms' charges, and gives any maximum of the density on a bond between two like atoms of a non-metal or metalloid to those atoms.", "Electrons between the atoms, as in an electride, count as an atom's unless the density has a maximum there.", "The values leave out spin–orbit coupling.", "The remaining notes are on the crystal's structure and ground state.", "r²SCAN can give a metal moments that are too large, or that the real one lacks, and can choose the wrong order."], "values": {"mean_charges_e": {"Ni": 0.23, "Pt": -0.7}, "mean_basin_volumes_Å3": {"Ni": 10.3, "Pt": 16.7}}, "structure": {"cell": {"a": 3.623}, "sites": [["Ni", "3c", 0, 0.5, 0.5], ["Pt", "1a", 0, 0, 0]], "relaxed_in": "r²SCAN", "starting_structure": "a calculated one from the Materials Project"}, "ground_state": {"method": "r²SCAN", "program": "our DFT code", "energy_above_hull_meV_per_atom": 0, "magnetic_order": "ferromagnetic"}, "run_times": {"this_property": ["Our DFT code, r²SCAN single point with Bader charges (4 atoms, 4,394 k-points, spin-polarised): 69 s on 4 vCPUs (Intel Xeon)."]}}